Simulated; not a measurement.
{"property": "hyperfine couplings of a paramagnetic defect, as ESR and ENDOR would see them", "host": "rutile SnO₂", "formula": "SnO2", "defect": "N on a site of O next to Zn on a site of Sn", "symbol": "N_O–Zn_Sn", "charge": -2, "spin_S": "1/2", "method": "Every coupling is calculated by DFT, and not measured, in the plane-wave PAW program VASP 6.6.1 (a patched build), with the tensors as in Szász, Hornos, Marsman and Gali (Phys. Rev. B 88, 075202). Each is under its method's name: the screened hybrid HSE06; DD-PBE0, an unscreened hybrid with a share of 1/ε∞ = 0.243 of exact exchange (with ε∞ from r²SCAN in our DFT code); the meta-GGA r²SCAN; or the GGA PBEsol. With less exact exchange a trapped carrier tends to spread further. The cell has 120 sites, on r²SCAN's lattice from our DFT code, with one mean-value k-point, a cutoff of 400 eV and the PAW files N, O, Sn_d_GW and Zn_GW. The starting structure and the spin came from an earlier search over sites, shapes and spins, in r²SCAN and HSE06 in our DFT code. HSE06 relaxed it at that spin, aiming at forces under 0.05 eV/Å. Each method was then made self-consistent at that one structure and spin, from HSE06's orbitals. To show the one k-point's error, which is probably smaller in the hybrids, PBEsol was also run on a 2×2×2 Monkhorst–Pack mesh. The contact term includes VASP's perturbative term for the core's polarisation at N and O, which VASP finds with a GGA's potential in every method. It leaves out the frozen core's polarisation at Sn and Zn. The calculation is scalar-relativistic, with no spin–orbit coupling, and so has no g shift and no orbital term. It has no vibrations either. Nuclear spins, moments and abundances are from EasySpin's table, after Stone (IAEA INDC(NDS)-0658 and 0650). For Zn the quadrupole moment is from Stone's later table (INDC(NDS)-0833).", "lab_check": "For nuclei other than transition-metal guests' own, the method passed its check against 73 measured couplings of 45 centres: HSE06's median error in a coupling's size was 7%, with 65 within 30%. DD-PBE0's was 7%, r²SCAN's 10% and PBEsol's 19%. HSE06's median error in 16 measured quadrupole couplings' sizes was 8%, and 58 of 71 centres had the point group of their source's model. Signs weren't checked, and many of the measured values were read from abstracts or from others' tables. Another 8 measured centres have no finished calculation.", "known_error": "In tests in HSE06 on a few centres, the largest coupling of the atom with the most spin changed by up to 7% in a cell twice as large (5 centres, in SiC, AlN, Si₃N₄ and HfO₂), by up to 3% with a higher cutoff and finer grids (9 centres), and by under 1% when relaxed further (10). In the first two of those tests, weaker couplings changed by up to 11% and 6%. All of those were at the Γ point. For five more centres in smaller cells of InGaZnO₄, In₂O₃ and ZnO, three of them at a mean-value point, the higher cutoff and finer grids changed none by over 4%. In narrower gaps the spin reaches further, and the errors are larger: for Se⁺ in Si, in PBEsol, 512 sites on a mesh changed the nearest Si's coupling by about 20%, and a weaker one by over a factor of two. Each PAW file was tested on a few small radicals or free ions, against all-electron X2C in PySCF in the same functional, with the coupling's operator by our own code. Each isotope below has VASP's error in a for the worst test with s-like spin, and for the worst with pure p or d spin, whose a comes from polarisation alone, where there was such a test. Those errors are percentages of the all-electron HSE06 value, and a positive one lies on the side away from zero. With p or d spin, much of r²SCAN's and PBEsol's difference from HSE06 in a is this error in the core's treatment, so b and the atoms' spins compare the functionals more fairly. The field gradients weren't tested in that way. Quadrupole couplings of B, Zn, Ga, Ge and In may be somewhat off. Searching 61 defects again, with three times the random moves, found a lower state at 7 of their 183 stable charges (4%).", "definitions": "Couplings are for H = S·A·I, with the state's whole spin S, and include the sign of the isotope's magnetic moment. The isotropic part a is the contact term. The axial part b is half of the dipolar principal value of largest size, so an axial tensor has a + 2b along its axis and a − b across it. At g = 2, 28.0 MHz splits a line by 1 mT. Vzz is the electric field gradient's principal value of largest size, and η is |Vxx − Vyy|/|Vzz|. In the methods other than HSE06, b and Vzz are from the principal values whose axes lie nearest to HSE06's. An atom's spin is the net spin, in electrons, of all the space that is nearer to it than to any other atom, so a vacancy's is shared among its neighbours. The parts by angular momentum are those within its PAW sphere, which misses much of a diffuse orbital and can take in some of a neighbour's. Places are in Å from the defect's middle. They and the axes are in the Cartesian frame of the primitive cell below. A small v is a vacancy.", "structure_in_HSE06": {"in_words": "One N lies on a 3-fold site of O, with 1 Zn at 2.06 Å, 2 Sn at 2.08 Å and 1 O at 2.70 Å. One Zn lies on a 6-fold site of Sn, with 1 N at 2.06 Å and 5 O at 2.06 to 2.14 Å. Those two atoms are 2.06 Å apart.", "atoms_as_element_x_y_z_spin": ["N 0.73 0.73 0.00 0.94", "Zn -0.73 -0.73 0.00 0.00", "O -2.19 -2.18 0.00 0.00", "Sn 1.67 1.67 -1.60 0.00", "Sn 1.67 1.67 1.60 0.00", "O -1.66 0.23 -1.66 0.01", "O 0.23 -1.66 -1.66 0.01", "O -1.66 0.24 1.67 0.01", "O 0.23 -1.66 1.67 0.01", "O 2.64 2.63 0.00 0.00"]}, "spin_on_all_atoms_by_element": {"HSE06": {"N": 0.94, "O": 0.07, "Sn": -0.01, "Zn": 0.0}, "DD-PBE0": {"N": 0.94, "O": 0.07, "Sn": -0.01, "Zn": 0.0}, "r²SCAN": {"N": 0.93, "O": 0.08, "Sn": -0.01, "Zn": 0.0}, "PBEsol": {"N": 0.89, "O": 0.12, "Sn": -0.01, "Zn": 0.01}, "PBEsol on the mesh": {"N": 0.88, "O": 0.12, "Sn": -0.01, "Zn": 0.01}}, "isotopes": {"¹⁴N": {"I": "1", "γ/2π_MHz/T": 3.078, "Q_barn": 0.02044, "natural_abundance_percent": 99.632, "tests_on_radicals": {"with s-like spin": {"all_electron_a_in_HSE06_MHz": 127, "VASP's_error_percent": {"HSE06": 2, "r²SCAN": 13, "PBEsol": 5}}, "with pure p spin": {"all_electron_a_in_HSE06_MHz": 26.2, "VASP's_error_percent": {"HSE06": 6, "r²SCAN": 67, "PBEsol": 22}}, "VASP's_error_in_b_in_HSE06_percent": 3}}, "⁶⁷Zn": {"I": "5/2", "γ/2π_MHz/T": 2.669, "Q_barn": 0.122, "natural_abundance_percent": 4.1, "tests_on_radicals": {"with s-like spin": {"all_electron_a_in_HSE06_MHz": 577, "VASP's_error_percent": {"HSE06": -2, "r²SCAN": -1, "PBEsol": 0}}, "VASP's_error_in_b_in_HSE06_percent": 3}}, "¹¹⁹Sn": {"I": "1/2", "γ/2π_MHz/T": -15.966, "natural_abundance_percent": 8.59, "tests_on_radicals": {"with s-like spin": {"all_electron_a_in_HSE06_MHz": -4108, "VASP's_error_percent": {"HSE06": -2, "r²SCAN": -3, "PBEsol": 4}}, "with pure p spin": {"all_electron_a_in_HSE06_MHz": -1134, "VASP's_error_percent": {"HSE06": -9, "r²SCAN": -22, "PBEsol": 8}}, "VASP's_error_in_b_in_HSE06_percent": 0}}, "¹⁷O": {"I": "5/2", "γ/2π_MHz/T": -5.774, "Q_barn": -0.0256, "natural_abundance_percent": 0.038, "tests_on_radicals": {"with s-like spin": {"all_electron_a_in_HSE06_MHz": -275, "VASP's_error_percent": {"HSE06": 3, "r²SCAN": 15, "PBEsol": 6}}, "with pure p spin": {"all_electron_a_in_HSE06_MHz": -58.8, "VASP's_error_percent": {"HSE06": 5, "r²SCAN": 69, "PBEsol": 19}}, "VASP's_error_in_b_in_HSE06_percent": 2}}}, "about_the_shells": "No symmetry was imposed on the runs. The approximate point group has those of the crystal's operations that keep the nearby atoms within 0.07 Å (0.2 Å in a flexible network, if its bonds match), and the main spins and their couplings within 15%, in HSE06 or on a mesh if one was run. Spins and tensors are averaged over it, since the supercell and its k-point often have less symmetry than the defect. Where they split like nuclei by more than that, the group found is too low. A shell is the nuclei of one element that lie about as far from the defect's middle and whose principal values match within about 5% of the largest, by symmetry or by chance. Its values are their mean, and its place, neighbours and axis are those of one of them. Only the defect's own atoms, those with the most spin and the most strongly coupled are given, and none that lies nearly as close to the defect's image in the next cell. The values are for one frozen structure, whose spin can be gathered on fewer atoms than ESR finds. A real centre that hops or tunnels between like distortions shows their average, and one on another of the host's sites may differ.", "approximate_point_group": "C2v", "shells": [{"nucleus": "¹⁴N", "count": 1, "role": "the defect's own and the one with the most spin in HSE06", "place_Å": "0.73 0.73 0.00", "neighbours": "1 Zn at 2.06 Å and 2 Sn at 2.08 Å", "spin_on_each_atom": {"HSE06": 0.943, "DD-PBE0": 0.942, "r²SCAN": 0.93, "PBEsol": 0.885, "PBEsol on the mesh": 0.884}, "spin_in_its_sphere_in_HSE06": {"s": 0.021, "p": 0.587}, "isotropic_a_MHz": {"HSE06": 26.8, "DD-PBE0": 26.6, "r²SCAN": 55.6, "PBEsol": 20.6, "PBEsol on the mesh": 20.6}, "core's_part_of_a_in_HSE06_MHz": -42.8, "axial_b_MHz": {"HSE06": 41.2, "DD-PBE0": 41.2, "r²SCAN": 41.3, "PBEsol": 38.4, "PBEsol on the mesh": 38.3}, "principal_values_in_HSE06_MHz": [109, -14.9, -13.8], "axis_of_b_in_HSE06": "0.71 -0.71 0.00", "quadrupole_coupling_eQVzz/h_MHz": {"HSE06": 4.28, "DD-PBE0": 4.28, "r²SCAN": 4.21, "PBEsol": 3.75, "PBEsol on the mesh": 3.78}, "η_in_HSE06": 0.4}, {"nucleus": "⁶⁷Zn", "count": 1, "role": "the defect's own", "place_Å": "-0.73 -0.73 0.00", "from_the_nearest_atom_with_the_most_spin_Å": 2.06, "neighbours": "1 N at 2.06 Å and 5 O at 2.06 to 2.14 Å", "spin_on_each_atom": {"HSE06": 0.001, "DD-PBE0": 0.001, "r²SCAN": 0.002, "PBEsol": 0.005, "PBEsol on the mesh": 0.005}, "spin_in_its_sphere_in_HSE06": {"s": -0.005, "p": -0.004, "d": 0.006}, "isotropic_a_MHz": {"HSE06": -18.8, "DD-PBE0": -18.7, "r²SCAN": -20.6, "PBEsol": -18.4, "PBEsol on the mesh": -18.9}, "axial_b_MHz": {"HSE06": -0.73, "DD-PBE0": -0.74, "r²SCAN": -0.91, "PBEsol": -1.12, "PBEsol on the mesh": -1.13}, "principal_values_in_HSE06_MHz": [-20.2, -18.4, -17.7], "axis_of_b_in_HSE06": "0.00 0.00 1.00", "quadrupole_coupling_eQVzz/h_MHz": {"HSE06": 12.5, "DD-PBE0": 12.5, "r²SCAN": 12.3, "PBEsol": 11.9, "PBEsol on the mesh": 12.1}, "η_in_HSE06": 1.0}, {"nucleus": "¹¹⁹Sn", "count": 2, "place_Å": "1.67 1.67 -1.60", "from_the_nearest_atom_with_the_most_spin_Å": 2.08, "neighbours": "5 O at 2.07 to 2.10 Å and 1 N at 2.08 Å", "spin_on_each_atom": {"HSE06": -0.004, "DD-PBE0": -0.004, "r²SCAN": -0.005, "PBEsol": -0.004, "PBEsol on the mesh": -0.004}, "spin_in_its_sphere_in_HSE06": {"s": -0.011, "p": -0.008, "d": 0.005, "f": 0.005}, "isotropic_a_MHz": {"HSE06": 523, "DD-PBE0": 515, "r²SCAN": 563, "PBEsol": 539, "PBEsol on the mesh": 533}, "axial_b_MHz": {"HSE06": 10.7, "DD-PBE0": 10.6, "r²SCAN": 11.3, "PBEsol": 8.11, "PBEsol on the mesh": 8.22}, "principal_values_in_HSE06_MHz": [544, 516, 508], "axis_of_b_in_HSE06": "-0.53 -0.53 0.67"}, {"nucleus": "¹¹⁹Sn", "count": 1, "place_Å": "4.06 4.07 0.00", "from_the_nearest_atom_with_the_most_spin_Å": 4.72, "neighbours": "6 O at 2.02 to 2.07 Å", "spin_on_each_atom": {"HSE06": -0.001, "DD-PBE0": -0.001, "r²SCAN": -0.001, "PBEsol": -0.001, "PBEsol on the mesh": -0.001}, "spin_in_its_sphere_in_HSE06": {"s": -0.001, "p": -0.001}, "isotropic_a_MHz": {"HSE06": 41.5, "DD-PBE0": 41.2, "r²SCAN": 55.8, "PBEsol": 71.7, "PBEsol on the mesh": 73.1}, "axial_b_MHz": {"HSE06": 0.85, "DD-PBE0": 0.85, "r²SCAN": 0.88, "PBEsol": 0.85, "PBEsol on the mesh": 0.85}, "principal_values_in_HSE06_MHz": [43.2, 40.8, 40.6], "axis_of_b_in_HSE06": "0.71 0.71 0.00"}, {"nucleus": "¹⁷O", "count": 1, "place_Å": "2.64 2.63 0.00", "from_the_nearest_atom_with_the_most_spin_Å": 2.7, "neighbours": "3 Sn at 2.02 to 2.10 Å", "spin_on_each_atom": {"HSE06": -0.001, "DD-PBE0": -0.001, "r²SCAN": 0.0, "PBEsol": 0.004, "PBEsol on the mesh": 0.004}, "spin_in_its_sphere_in_HSE06": {"s": -0.001}, "isotropic_a_MHz": {"HSE06": 8.4, "DD-PBE0": 8.29, "r²SCAN": 8.38, "PBEsol": 9.13, "PBEsol on the mesh": 9.06}, "core's_part_of_a_in_HSE06_MHz": 0.12, "axial_b_MHz": {"HSE06": -1.18, "DD-PBE0": -1.18, "r²SCAN": -1.4, "PBEsol": -1.86, "PBEsol on the mesh": -1.87}, "principal_values_in_HSE06_MHz": [10.1, 9.08, 6.04], "axis_of_b_in_HSE06": "0.71 -0.71 0.00", "quadrupole_coupling_eQVzz/h_MHz": {"HSE06": 6.07, "DD-PBE0": 6.05, "r²SCAN": 5.79, "PBEsol": 5.86, "PBEsol on the mesh": 5.82}, "η_in_HSE06": 0.12}, {"nucleus": "¹⁷O", "count": 4, "place_Å": "0.22 3.17 -1.60", "from_the_nearest_atom_with_the_most_spin_Å": 2.96, "neighbours": "3 Sn at 2.06 to 2.09 Å", "spin_on_each_atom": {"HSE06": 0.011, "DD-PBE0": 0.011, "r²SCAN": 0.012, "PBEsol": 0.015, "PBEsol on the mesh": 0.015}, "spin_in_its_sphere_in_HSE06": {"p": 0.008}, "isotropic_a_MHz": {"HSE06": -3.04, "DD-PBE0": -3.03, "r²SCAN": -3.31, "PBEsol": -1.49, "PBEsol on the mesh": -1.75}, "core's_part_of_a_in_HSE06_MHz": 1.33, "axial_b_MHz": {"HSE06": -2.12, "DD-PBE0": -2.13, "r²SCAN": -2.43, "PBEsol": -2.7, "PBEsol on the mesh": -2.64}, "principal_values_in_HSE06_MHz": [-7.28, -1.05, -0.79], "axis_of_b_in_HSE06": "0.01 0.84 -0.54", "quadrupole_coupling_eQVzz/h_MHz": {"HSE06": 6.51, "DD-PBE0": 6.49, "r²SCAN": 6.24, "PBEsol": 6.35, "PBEsol on the mesh": 6.3}, "η_in_HSE06": 0.02}, {"nucleus": "¹⁷O", "count": 4, "place_Å": "0.23 -1.66 1.67", "from_the_nearest_atom_with_the_most_spin_Å": 2.95, "neighbours": "2 Sn at 1.98 to 2.00 Å and 1 Zn at 2.14 Å", "spin_on_each_atom": {"HSE06": 0.005, "DD-PBE0": 0.005, "r²SCAN": 0.007, "PBEsol": 0.011, "PBEsol on the mesh": 0.011}, "spin_in_its_sphere_in_HSE06": {"p": 0.005}, "isotropic_a_MHz": {"HSE06": -0.88, "DD-PBE0": -0.84, "r²SCAN": -0.84, "PBEsol": -0.75, "PBEsol on the mesh": -0.63}, "core's_part_of_a_in_HSE06_MHz": 0.79, "axial_b_MHz": {"HSE06": -1.3, "DD-PBE0": -1.31, "r²SCAN": -1.55, "PBEsol": -2.16, "PBEsol on the mesh": -2.14}, "principal_values_in_HSE06_MHz": [-3.48, 0.45, 0.39], "axis_of_b_in_HSE06": "0.38 0.70 -0.61", "quadrupole_coupling_eQVzz/h_MHz": {"HSE06": 5.85, "DD-PBE0": 5.84, "r²SCAN": 5.61, "PBEsol": 5.74, "PBEsol on the mesh": 5.67}, "η_in_HSE06": 0.96}, {"nucleus": "¹⁷O", "count": 2, "place_Å": "0.78 0.77 3.23", "from_the_nearest_atom_with_the_most_spin_Å": 3.23, "neighbours": "3 Sn at 2.03 to 2.08 Å", "spin_on_each_atom": {"HSE06": -0.003, "DD-PBE0": -0.003, "r²SCAN": -0.003, "PBEsol": -0.003, "PBEsol on the mesh": -0.003}, "spin_in_its_sphere_in_HSE06": {"p": -0.002}, "isotropic_a_MHz": {"HSE06": 2.72, "DD-PBE0": 2.65, "r²SCAN": 2.82, "PBEsol": 2.69, "PBEsol on the mesh": 2.42}, "core's_part_of_a_in_HSE06_MHz": -0.33, "axial_b_MHz": {"HSE06": 0.29, "DD-PBE0": 0.29, "r²SCAN": 0.3, "PBEsol": 0.27, "PBEsol on the mesh": 0.29}, "principal_values_in_HSE06_MHz": [3.3, 2.49, 2.36], "axis_of_b_in_HSE06": "-0.50 -0.50 0.71", "quadrupole_coupling_eQVzz/h_MHz": {"HSE06": 6.34, "DD-PBE0": 6.32, "r²SCAN": 6.08, "PBEsol": 6.24, "PBEsol on the mesh": 6.19}, "η_in_HSE06": 0.12}], "agreement_between_methods": {"about": "Each is against HSE06. The overlap is 1 − Σ|s − s′|/Σ(|s| + |s′|) over all atoms, and is 1 where their spins are the same. The counts and the mean are over the shells above that have a principal value of 5 MHz or more in HSE06, and the mean is of the changes' sizes, in the principal value whose axis lies nearest to that of HSE06's largest. DD-PBE0 has nearly HSE06's share of exact exchange in this host, so their agreement is little test.", "DD-PBE0": {"overlap_of_the_atoms'_spins": 1.0, "shells_with_the_same_sign_of_a": "6 of 6", "same_strongest_shell": true, "mean_change_in_the_largest_principal_value_percent": 1}, "r²SCAN": {"overlap_of_the_atoms'_spins": 0.98, "shells_with_the_same_sign_of_a": "6 of 6", "same_strongest_shell": true, "mean_change_in_the_largest_principal_value_percent": 15}, "PBEsol": {"overlap_of_the_atoms'_spins": 0.94, "shells_with_the_same_sign_of_a": "6 of 6", "same_strongest_shell": true, "mean_change_in_the_largest_principal_value_percent": 18}}, "host_crystal": {"space_group": "P4_2/mnm", "primitive_cell_Å": ["0.0000 0.0000 3.2007", "4.7596 0.0000 0.0000", "0.0000 4.7596 0.0000"], "supercell_matrix": [[-2, 2, -1], [2, -1, -2], [-2, -2, 1]], "nearest_image_Å": 12.4}, "run_times": ["a rough start in PBEsol or PBEsol+U, an HSE06 relaxation, and the couplings in HSE06 and then in the three other methods, and in PBEsol on a mesh, in VASP (120 atoms): 9,047 s on 16 vCPUs (AMD EPYC)."]}